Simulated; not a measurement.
{"formula": "In2Si1.3Ge0.7O7", "space_group": "C2/m", "property": "random alloy", "of": {"alloy": "In2(Si1-xGex)2O7", "x": 0.35}, "method": {"name": "r²SCAN on a special quasirandom cell of 110 atoms, at 0 K and without the entropy of mixing; the gap is HSE06's without spin–orbit coupling, self-consistent on one k-point, plus what a dense mesh adds in the end members, and with degenerate band edges averaged", "program": "The DFT code, and icet 4.0 for the arrangement", "known_error": "In our tests on crystals other than halides to which it gave 4 to 6 eV, HSE06 missed 14 measured band gaps by 0.4 eV on average, nearly always too narrow, and 28 edges of absorption by as much, either way; in 15 alloys, mostly of tetrahedral semiconductors, its bowing was 0.2 eV off on average."}, "notes": ["In our tests two codes' mixing energies differed by up to 1.3 meV per atom, which here would be 0.03 eV in the interaction parameter.", "The distances are means over each shared site's 4 nearest atoms.", "Coordinates of k are in the reciprocal axes of the conventional cell."], "caution": "Some of these results are doubtful; see the notes after them.", "values": {"band_gap_eV": 4.39, "band_gap_with_spin_orbit_eV": 4.39, "gap_type": null, "valence_top_at": "near k = (0.29, 0, 0.39)", "conduction_bottom_at": "Γ", "least_direct_gap_eV": 4.43, "bowing_at_this_x_eV": 0.17, "end_members_gaps_in_this_structure_eV": {"In2Si2O7": 4.72, "In2Ge2O7": 3.86}, "mixing_energy_meV_per_atom": 3.9, "interaction_parameter_eV_per_shared_site": 0.094, "formation_energy_eV_per_atom": -2.271, "density_g_per_cm3": 5.26, "volume_Å3_per_atom": 12.32, "volume_above_vegards_law_percent": -0.1, "mean_nearest_neighbour_distances_Å": {"Si–O": 1.63, "Ge–O": 1.74}}, "structure": {"cell": {"a": 6.664, "b": 8.7, "c": 4.793, "beta": 102.73}, "sites": [["In", "4g", 0, 0.3075, 0], [{"Si": 0.65, "Ge": 0.35}, "4i", 0.2245, 0, 0.4092], ["O", "2c", 0, 0, 0.5], ["O", "4i", 0.3954, 0, 0.721], ["O", "8j", 0.2366, 0.1591, 0.2165]], "relaxed_in": "r²SCAN", "starting_structure": "one between the relaxed In2Si2O7 and In2Ge2O7, both begun in the structure of In2Si2O7, which is a measured one from the Crystallography Open Database"}, "ground_state": {"method": "r²SCAN", "program": "dft", "energy_above_hull_meV_per_atom": 4}, "notes_on_the_results": {"notes": ["The direct and indirect gaps are too close to tell which is the smaller.", "The structure is the supercell's average, in In2Si2O7's symmetry, and the atoms lie up to 0.33 Å from its sites. A learned potential took the relaxation's first steps, and DFT finished it.", "The formation energy is relative to tetragonal In, diamond Ge, diamond Si and O₂ molecules.", "The In₂Ge₂O₇ on the hull lies 4 meV per atom below a measured form, which is in space group C2/m (COD 8100988)."]}, "run_times": {"this_property": ["r²SCAN single point, 2 runs (11 atoms): 6 s (80 k-points, spin-polarised) and 20 s (288 k-points) on 4 vCPUs (AMD EPYC).", "r²SCAN relaxation (11 atoms, 80 k-points, 5 steps): 11 s on 4 vCPUs (Intel Xeon 6975P-C).", "r²SCAN single point with band energies (11 atoms, 80 k-points, bands at 148 k-points): 3 s on 16 vCPUs (AMD EPYC).", "r²SCAN single point with band energies (11 atoms, 80 k-points, bands at 30 k-points): 8 s on 4 vCPUs (AMD EPYC).", "The learned potential PET-MAD, first guess at the structure, which DFT may not use (11 atoms): 15 s on 4 vCPUs (AMD EPYC).", "r²SCAN single point, 4 runs (11 atoms): from 8 s (80 k-points) to 13 s (288 k-points) on 4 vCPUs (Intel Xeon), summing to 40 s.", "r²SCAN relaxation (11 atoms, 75 k-points, 5 steps): 10 s on 4 vCPUs (Intel Xeon).", "r²SCAN relaxation (110 atoms, 2×2×2 k-mesh, 5 steps): 33 s on 16 vCPUs (AMD EPYC).", "r²SCAN single point with band energies, 4 runs (11 atoms): from 4 s (10 k-points, bands at 6 k-points) to 13 s (75 k-points, bands at 114 k-points) on 4 vCPUs (Intel Xeon), summing to 27 s.", "r²SCAN single point with band energies (110 atoms, 1 k-point, bands at 7 k-points): 16 s on 16 vCPUs (AMD EPYC).", "The learned potential PET-MAD, relaxations of the shaken end members, with the choice of their supercell (110 atoms): 2.0 min on 4 vCPUs (Intel Xeon).", "HSE06 single point with band energies, 4 runs (11 atoms, bands at 6 k-points): from 6 s (48 k-points) to 19 s (75 k-points) on 16 vCPUs, summing to 56 s.", "icet and the learned potential PET-MAD, search for a special quasirandom structure, and its relaxation to start DFT from (110 atoms): 52 s on 4 vCPUs (Intel Xeon).", "r²SCAN+SOC single point with band energies, 2 runs (11 atoms, 10 k-points, bands at 6 k-points): 10 to 11 s each on 4 vCPUs (Intel Xeon).", "HSE06 single point with unfolded bands (110 atoms, 1 k-point, bands at 6 k-points): 22 min on 16 vCPUs (AMD EPYC).", "Together these used 6.8 vCPU-hours.", "Its runs, timed or not, include those on its pure end members."]}}